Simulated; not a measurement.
{"formula": "Cs3SrMn2Cl9", "space_group": "P-3m1", "property": "band gap", "method": {"name": "HSE06, without phonons or spin–orbit coupling", "program": "dft"}, "notes": ["Excitations within a partly filled d shell can absorb light far below this gap.", "The remaining notes are on the crystal's structure and ground state.", "r²SCAN+U+rVV10 can choose the wrong magnetic order, or give one to a crystal that really has none."], "structure": {"cell": {"a": 7.417, "c": 9.138}, "sites": [["Cs", "1a", 0, 0, 0], ["Cs", "2d", "1/3", "2/3", 0.3273], ["Sr", "1b", 0, 0, 0.5], ["Mn", "2d", "1/3", "2/3", 0.8456], ["Cl", "3e", 0.5, 0, 0], ["Cl", "6i", 0.1758, 0.8242, 0.682]], "relaxed_in": "r²SCAN+U+rVV10 (U = 1.7 eV on Mn)", "starting_structure": "a calculated one from the Alexandria database"}, "values": {"band_gap_eV": 5.82, "gap_type": "indirect", "valence_top_at": "A", "conduction_bottom_at": "Γ", "least_direct_gap_eV": 5.86, "least_direct_gap_at": "A", "sizes_of_the_largest_moments_within_atomic_spheres_μB": {"Mn": 4.48}}, "ground_state": {"method": "r²SCAN+U+rVV10", "program": "dft", "energy_above_hull_meV_per_atom": 13, "band_gap_eV": 4.95, "magnetic_order": "antiferromagnetic"}, "notes_on_the_results": {"on_the_method": {"known_error": "We have no test on such salts of divalent manganese, and in our tests on ten ionic halides without moments, to which it gave 4 to 6 eV, HSE06 was 1.1 to 2.6 eV narrower than the measured band gap."}}, "run_times": {"this_property": ["HSE06 single point with band energies (15 atoms, 18 k-points, bands at 2 k-points, spin-polarised): 25 s on 16 vCPUs (AMD EPYC)."]}}